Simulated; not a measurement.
{"formula": "Li2UNpN4", "space_group": "I-4m2", "property": "refractive index and optical absorption", "method": {"name": "r²SCAN by independent particles, moved to HSE06's gap, without excitons, local fields, phonons or spin–orbit coupling", "program": "dft", "known_error": "In our test on PbTe, whose gap spin–orbit coupling nearly closes, this method falsely made it a solar cell of 28% efficiency."}, "notes": ["Spin–orbit coupling, which is left out, splits a partly filled f shell, and may change the gap and this spectrum markedly.", "The onsets share the error of HSE06's gap. We have no test on such magnets, and in our tests on four magnetic dioxides of actinides HSE06 missed the measured gap by 0.3 eV on average.", "The remaining notes are on the crystal's structure and ground state.", "A partly filled 5f shell has several states in r²SCAN, and a calculation can end in one that is up to 0.1 eV per atom above the lowest, with another gap and another ranking of the magnetic orders. In our tests against measurement, r²SCAN bound U₂N₃ too strongly, by 0.12 to 0.15 eV per atom, though it had UN's formation energy right.", "The ground state's moments on neptunium are the spins alone, without the orbital moments that spin–orbit coupling brings. The real moments on neptunium, and their order, may be quite different, or they may vanish.", "r²SCAN puts the filled 5f levels of neptunium too high and the empty ones too low, so the real gap may be much wider than r²SCAN's.", "The ground state's two gaps alone don't show whether spin–orbit coupling has inverted the bands.", "With spin–orbit coupling a gap in r²SCAN is usually too narrow, unless the bands are inverted, so it needn't be nearer the real one than the gap without.", "r²SCAN can choose the wrong magnetic order, or give one to a crystal that really has none."], "caution": "Some of these results are doubtful; see the notes after them.", "values": {"refractive_index_at_long_wavelengths": 2.93, "electronic_permittivity": 8.6, "refractive_index_at_589_nm": 3.71, "refractive_index_at_589_nm_by_polarisation": {"across c": 3.47, "along c": 4.14}, "birefringence_at_long_wavelengths": 0.072, "birefringence_at_589_nm": 0.67, "abbe_number": null, "onset_of_direct_absorption_at_1_per_μm_eV": 2.09, "onset_above_band_gap_eV": 0.07, "onset_of_direct_absorption_at_10_per_μm_eV": 2.2, "direct_absorption_at_589_nm_per_μm": 1.6, "efficiency_of_an_ideal_solar_cell_0.5_μm_thick_by_direct_absorption_percent": 20.1}, "structure": {"cell": {"a": 4.389, "c": 10.948}, "sites": [["Li", "2a", 0, 0, 0], ["Li", "2c", 0, 0.5, 0.25], ["U", "2b", 0, 0, 0.5], ["Np", "2d", 0, 0.5, 0.75], ["N", "4e", 0, 0, 0.2993], ["N", "4f", 0, 0.5, 0.5306]], "relaxed_in": "r²SCAN", "starting_structure": "a calculated one from the Alexandria database"}, "ground_state": {"method": "r²SCAN", "program": "dft", "energy_above_hull_meV_per_atom": 8, "magnetic_order": "antiferromagnetic"}, "notes_on_the_results": {"notes": ["Spin–orbit coupling takes much of r²SCAN's gap, so this spectrum, which lacks it, may be far from the real one.", "Every transition is moved up by 1.41 eV, which makes the least direct gap 2.07 eV, as in HSE06. The band gap in HSE06 is 2.01 eV, and without phonons nothing is absorbed between the two.", "The transition across r²SCAN's least direct gap is weak: its Kane energy 2|p|²/m is 0.04 eV, as a mean over polarisations (0.00 across c and 0.11 along c). That is summed over the 2 transitions within about 0.03 eV of the lowest. No transition at that point up to 3.0 eV higher has a mean Kane energy of 1 eV.", "Some polarisation reaches 1 per μm at 2.07 eV, and at 2.17 eV all of them do, a spread of 0.10 eV. By axis, it is first reached at 2.17 eV across c and 2.07 eV along c.", "Up to 9 eV, the mean ε₂, smoothed by 0.1 eV, has 5 peaks, of which the lowest in energy and the most prominent are 5.3 at 2.4 eV, 7.4 at 2.8 eV, 9.4 at 4.1 eV and 7.8 at 6.8 eV.", "Light of 589 nm lies above the direct gap, so the index there is the real part of a complex one, which we haven't tested and which can change fast with the wavelength. The mean index rises by 0.0923 from 656 to 486 nm, for an Abbe number of 29.5, which doesn't count, since the crystal absorbs at or near those wavelengths.", "Sunlight (AM1.5G) offers 14.3 mA/cm² above the band gap of 2.01 eV, of which a film 500 nm thick on a mirror, with no reflection at its front, absorbs 12.8 by direct transitions. With only the radiative loss of a perfect absorber with that gap, a film's efficiency would be 20.1%. That is as uncertain as the absorption near the edge.", "The shift exceeds the gap that it corrects, so the strength of the absorption near the edge is uncertain. Where that absorption is strong, the index is uncertain too, even at long wavelengths. In a magnet one shift for all transitions is crude, and those within an ion's own shell, which colour many such crystals, are missing. With uranium and Np, spin–orbit coupling could lower the edge by anything from almost nothing to about 1.2 eV, and no value from this spectrum is corrected for that. If p, d or f levels of uranium and Np form a band edge, spin–orbit coupling mixes them, which can brighten a weak or forbidden transition, though not one that parity forbids, and can shrink the spread between polarisations. r²SCAN misplaces the f levels of uranium and Np, so the transitions from or to them are unreliable.", "The order of its spins splits polarisations that the given structure makes alike, so the spread of the onsets is unsure, and the birefringence may owe something to that order."]}, "run_times": {"this_property": ["HSE06 single point with band energies, 2 runs (16 atoms, 36 k-points, bands at 6 k-points, spin-polarised): 4.6 to 25 min each on 16 vCPUs (Intel Xeon).", "PBEsol+U single point, 2 runs (16 atoms, 3×3×3 k-mesh, spin-polarised): 19 to 48 s each on 4 vCPUs (Intel Xeon).", "PBEsol+U search for the lowest filling of the orbitals (16 atoms, 3×3×3 k-mesh, spin-polarised, light settings): 10 min on 4 vCPUs (Intel Xeon).", "r²SCAN single point with independent-particle optics, 2 runs (16 atoms, 200 k-points, spin-polarised): 50 s (1 k-point for the optics, 69 empty bands) and 8.3 min (95 empty bands, k·p interpolation between the k-points) on 16 vCPUs (Intel Xeon).", "Together these used 11 vCPU-hours."]}}